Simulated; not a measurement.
{"formula": "MgTi2O5", "space_group": "Cmcm", "property": "Seebeck coefficient against doping and temperature", "of": {"carriers": "electrons"}, "method": {"name": "Boltzmann equation at a constant relaxation time, on HSE06's bands with spin–orbit coupling, as our own script fitted them to its levels and r²SCAN's", "program": "The DFT code and BoltzTraP2 26.3.1", "known_error": "In our only tests with gaps over 1 eV in r²SCAN, on three oxides and TiCoSb, whose gaps reach 2.2 eV, it fell short of all 14 measured coefficients, typically by a third. Our checks add no k-points between the lines that a note describes, so a value can occasionally be off by several times what they show, above all where many bands cross near an edge, as in a supercell."}, "notes": ["Each mass is that of one parabolic band with as many electrons and the same conductivity or Seebeck coefficient.", "While one sign of carrier conducts, the coefficient depends on how the relaxation time changes with energy, and not on its length. The second set of values has scattering in proportion to the density of states, which in doped crystals missed measurements by more, nearly always falling short, and sometimes had the wrong sign.", "The highest power factor is sought among the dopings of 10¹⁷ to 10²¹ per cm³ that give the coefficient the carriers' own sign, and leave the Fermi level within 0.5 eV of the gap.", "Doping only moves the Fermi level in the static crystal's bands, which is crude at 10²¹ per cm³. Phonon drag and polarons are left out, and whether the crystal can be so doped or so heated isn't calculated.", "The remaining notes are on the crystal's structure and ground state.", "In a wide-gap oxide of Ti, V, Nb, Ta, Mo or W, the gap in r²SCAN is typically 0 to 15% below the measured edge of absorption, by our tests."], "caution": "Some of these results are doubtful; see the notes after them.", "values": {"net_doping_per_cm3": [1e+18, 1e+19, 1e+20, 1e+21], "seebeck_coefficient_microvolt_per_K": {"300 K": [-659, -461, -266, -90], "600 K": [-731, -532, -335, -142], "900 K": [-766, -568, -370, -173]}, "seebeck_coefficient_with_scattering_by_density_of_states_microvolt_per_K": {"300 K": [-616, -419, -230, -82], "600 K": [-708, -510, -314, -130], "900 K": [-749, -550, -353, -159]}, "seebeck_coefficient_by_axis_microvolt_per_K": {"a": {"300 K": [-661, -463, -268, -89], "600 K": [-731, -532, -334, -141], "900 K": [-766, -568, -369, -172]}, "b": {"300 K": [null, null, null, null], "600 K": [null, null, null, null], "900 K": [null, null, null, null]}, "c": {"300 K": [-658, -460, -266, -93], "600 K": [-734, -535, -338, -146], "900 K": [-769, -571, -373, -176]}}, "conductivity_over_relaxation_time_1e18_per_ohm_m_s": {"300 K": [0.014, 0.14, 1.4, 13], "600 K": [0.013, 0.13, 1.3, 12], "900 K": [0.012, 0.12, 1.2, 12]}, "conductivity_over_relaxation_time_by_axis_1e18_per_ohm_m_s": {"a": {"300 K": [0.03, 0.3, 3.0, 29], "600 K": [0.028, 0.28, 2.8, 27], "900 K": [0.027, 0.27, 2.7, 26]}, "b": {"300 K": [null, null, null, null], "600 K": [null, null, null, null], "900 K": [null, null, null, null]}, "c": {"300 K": [0.011, 0.11, 1.0, 10], "600 K": [0.01, 0.1, 1.0, 9.8], "900 K": [0.0097, 0.097, 0.96, 9.4]}}, "fermi_level_above_the_conduction_band_bottom_eV": {"300 K": [-0.13, -0.07, -0.01, 0.09], "600 K": [-0.32, -0.2, -0.08, 0.08], "900 K": [-0.52, -0.34, -0.16, 0.05]}, "conductivity_mass_in_electron_masses": {"300 K": [2.1, 2.1, 2.1, 2.2], "600 K": [2.2, 2.2, 2.2, 2.3], "900 K": [2.3, 2.3, 2.3, 2.4]}, "seebeck_mass_in_electron_masses": {"300 K": [3.6, 3.6, 3.6, 3.2], "600 K": [3.1, 3.1, 3.1, 2.8], "900 K": [2.8, 2.8, 2.7, 2.5]}, "highest_power_factor_over_relaxation_time_1e10_W_per_m_K2_s": {"300 K": 13, "600 K": 26, "900 K": 35}, "doping_at_that_power_factor_per_cm3": {"300 K": 4e+20, "600 K": 7e+20, "900 K": 1e+21}, "seebeck_coefficient_at_that_power_factor_microvolt_per_K": {"300 K": -156, "600 K": -170, "900 K": -176}, "gap_of_these_bands_eV": 4.48}, "structure": {"cell": {"a": 3.728, "b": 9.724, "c": 10.015}, "sites": [["Mg", "4c", 0, 0.196, 0.25], ["Ti", "8f", 0, 0.1328, 0.5672], ["O", "4c", 0, 0.7833, 0.25], ["O", "8f", 0, 0.0465, 0.113], ["O", "8f", 0, 0.3137, 0.0623]], "relaxed_in": "r²SCAN", "starting_structure": "a calculated one from the Materials Project"}, "ground_state": {"method": "r²SCAN", "program": "dft", "energy_above_hull_meV_per_atom": 0, "magnetic_order": "none"}, "notes_on_the_results": {"notes": ["The bands are r²SCAN's, corrected by a fit to HSE06's own levels at 41 k-points. Near the edges the fit misses a point that is left out of it by about 4 meV, on average.", "The bands have a gap of 4.48 eV, against a gap of 3.26 eV in r²SCAN with spin–orbit coupling.", "Within 0.3 eV of their bottom, the conduction bands have minima at the zone-boundary point k = (0, 1, 0) (one valley). Here k is in the reciprocal axes of the conventional cell. Valleys with a barrier of under 15 meV between them count as one. Where two bands cross, the interpolation can make the crossing look like a valley.", "The sums count the calculated bands' states within 1.2 eV of the band edges, with BoltzTraP2's limit on the Fermi function's argument (fd._FD_XMAX) set to 60. For the second set, our script finds the mean squared velocity at each energy in bins of 0.005 meV, on up to eight randomly shifted k-meshes.", "BoltzTraP2 interpolated the bands from 822 k-points that symmetry leaves distinct, and misses further points near the edges by about 1 meV. The crystal's lattice planes lie up to 10.0 Å apart, so each k-point near a band edge was put on a line of 12 across the zone, at right angles to those planes. As a check, the sums were repeated with lines of half as many, and with a Fourier series that is smoother from one line to the next, each time with other random shifts. That changes the given tables of Seebeck coefficients and conductivities by 5% or less, with a coefficient's size taken as at least 86 μV/K and at most 500. Any that it changes by over 5%, or doesn't give, is null, as is an axis's coefficient wherever its conductivity is. So is any mass or power factor that rests on one, or itself changes by over 10%, or whose best doping isn't settled. The values along an axis are null wherever it conducts under 2% as well as the best, since the fit's errors of a few meV can exceed the bands' own dispersion along it.", "The values without an axis are for grains of all orientations side by side. It can conduct under 5% as well along b as it does at best, so the coefficient there is of little use."]}, "run_times": {"this_property": ["r²SCAN+SOC single point with band energies, 12 runs (16 atoms, 48 k-points): from 14 s (bands at 10 k-points) to 5.3 min (bands at 90 k-points) on 16 vCPUs, summing to 27 min.", "Gaussian-process model of a hybrid's correction to the bands, 3 runs: 2 to 3 s each on 4 vCPUs (AMD EPYC), summing to 8 s.", "HSE06+SOC single point with band energies, 2 runs (16 atoms, 24 k-points, light settings): 4.5 min (bands at 12 k-points) and 9.7 min (bands at 18 k-points) on 16 vCPUs (AMD EPYC).", "BoltzTraP2, band interpolation and Boltzmann transport, 3 runs (16 atoms, 18 bands): from 34 s to 43 s (both of those: 822 irreducible k-points) on 4 vCPUs (AMD EPYC), summing to 1.9 min.", "BoltzTraP2, band interpolation and search for valleys (16 atoms, 18 bands, 289 irreducible k-points): 4 s on 4 vCPUs (AMD EPYC).", "Together these used 11 vCPU-hours."]}}